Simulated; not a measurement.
{"formula": "Sr2RhCu3As4", "space_group": "P-4m2", "property": "relaxed structure and formation energy", "method": {"name": "r²SCAN", "program": "dft", "known_error": "On compounds other than oxides and halides in our tests, it missed measured formation enthalpies by 0.06 eV per atom and volumes by 1.6% on average. Its competing phases and elements may have used any of our builds. Put on one zero, their energies agreed within 0.13 meV per atom in nine of ten, but about one magnetic run in fifty ended in another state."}, "notes": ["A learned potential took the relaxation's first steps, and DFT finished it. No distortion of lower symmetry was looked for, except any that an order of spins or orbitals brings, so the crystal may be unstable against one.", "The hull is built from a list of measured and predicted phases of these elements, in the same method. Most of those were relaxed by a learned potential and then loosely by DFT, which in a few left the potential's cell as it was.", "In our tests the cohesive energies of 22 transition metals missed by 0.4 eV per atom on average, and a compound carries its elements' errors in proportion.", "The states at the Fermi level are averaged over about 0.1 eV.", "A label such as Cu1 counts that element's sites, in the structure's order.", "The formation energy is relative to fcc Sr (ferromagnetic in r²SCAN, unlike the real metal; the moments lower that metal by about 8 meV per Sr atom), fcc Rh, fcc Cu and black As (not its usual form).", "Our list of phases has no other structure of this formula, so none was compared."], "values": {"formation_energy_eV_per_atom": -0.622, "energy_above_hull_meV_per_atom": 115, "cohesive_energy_eV_per_atom": 3.84, "band_gap_eV": 0.0, "states_at_fermi_level_per_eV_per_atom": 0.37, "unenhanced_sommerfeld_coefficient_mJ_per_K2_per_mol_of_atoms": 0.86, "density_g_per_cm3": 6.82, "volume_Å3_per_atom": 18.7, "magnetic_order": "none", "dimensions_of_bonding": 3, "is_polar": false, "nearest_neighbours_Å": {"Cu–As": 2.47, "Rh–As": 2.51, "Sr–As": 3.27}, "neighbours": {"Sr": "8 As (4 at 3.27 and 4 at 3.32 Å), 2 Rh at 3.29 Å and 6 Cu (2 at 3.29 and 4 at 3.33 Å) [1 more As at 3.70 Å]", "Rh": "4 As at 2.51 Å and 4 Cu at 3.09 Å [RhAs₄ tetrahedron, angles 104 to 121°]", "Cu1": "4 As at 2.51 Å and 4 Rh at 3.09 Å [CuAs₄ tetrahedron, angles 104 to 121°]", "Cu2": "5 As (1 at 2.47 and 4 at 2.49 Å) [distorted CuAs₅ square pyramid]", "As1 and As2": "4 Cu at 2.49 Å and 4 Sr at 3.27 Å", "As3": "3 Cu (1 at 2.47 and 2 at 2.51 Å), 2 Rh at 2.51 Å and 4 Sr at 3.32 Å"}, "shortest_distances_of_other_pairs_Å": {"Cu–Cu": 3.9}, "lowest_mixture_of_other_formulas": [{"formula": "SrCuAs", "space_group": "P6_3/mmc", "share_of_atoms": 0.6, "formation_energy_eV_per_atom": -0.944, "structure_is_from": "the Materials Project"}, {"formula": "RhAs2", "space_group": "P2_1/c", "share_of_atoms": 0.3, "formation_energy_eV_per_atom": -0.568, "structure_is_from": "the Materials Project"}, {"formula": "Cu", "share_of_atoms": 0.1}], "energy_above_that_mixture_meV_per_atom": 115}, "structure": {"cell": {"a": 4.366, "c": 9.809}, "sites": [["Sr", "2g", 0, 0.5, 0.2512], ["Rh", "1a", 0, 0, 0], ["Cu", "1b", 0.5, 0.5, 0], ["Cu", "2g", 0, 0.5, 0.6216], ["As", "1c", 0.5, 0.5, 0.5], ["As", "1d", 0, 0, 0.5], ["As", "2g", 0, 0.5, 0.8738]], "relaxed_in": "r²SCAN", "before_relaxation": {"source": "a calculated one from the Alexandria database", "space_group": "P-4m2", "cell": {"a": 4.4, "c": 9.926}, "sites": [["Sr", "2g", 0, 0.5, 0.2509], ["Rh", "1a", 0, 0, 0], ["Cu", "1b", 0.5, 0.5, 0], ["Cu", "2g", 0, 0.5, 0.6238], ["As", "1c", 0.5, 0.5, 0.5], ["As", "1d", 0, 0, 0.5], ["As", "2g", 0, 0.5, 0.8742]]}}, "notes_on_the_results": {"notes": ["Through its 8 As, Sr shares faces with 4 Sr and 5 Cu, edges with 4 Sr, 2 Rh and 2 Cu, and corners with 4 Sr, 4 Rh and 8 Cu. Through its 4 As, Rh shares edges with 4 Sr and 4 Cu, and corners with 8 Sr, 4 Rh (Rh–As–Rh 121°) and 4 Cu. Through its 4 As, Cu1 shares edges with 4 Sr and 4 Rh, and corners with 8 Sr and 8 Cu (Cu–As–Cu 120 to 121°). Through its 5 As, Cu2 shares faces with 5 Sr, edges with 4 Cu, and corners with 4 Sr, 2 Rh and 6 Cu (Cu–As–Cu 120 to 123°).", "No lower state came from starting with parallel or opposed spins."]}, "run_times": {"relaxation_and_ground_state": ["The learned potential PET-MAD, first guess at the structure, which DFT may not use (10 atoms): 12 s on 4 vCPUs (AMD EPYC).", "r²SCAN single point, 9 runs (10 atoms): from 15 s (196 k-points, light settings) to 41 s (486 k-points) on 4 vCPUs (Intel Xeon), summing to 3.6 min.", "r²SCAN single point, 3 runs (20 atoms, spin-polarised, light settings): from 11 s (100 k-points) to 19 s (128 k-points) on 16 vCPUs (AMD EPYC), summing to 43 s.", "r²SCAN relaxation (10 atoms, 196 k-points, 4 steps): 31 s on 4 vCPUs (Intel Xeon).", "r²SCAN single point with band energies (10 atoms, 256 k-points, bands at 126 k-points): 18 s on 16 vCPUs (Intel Xeon).", "Together these used 34 vCPU-minutes."]}}